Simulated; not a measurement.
{"formula": "AgGa2Al3", "space_group": "C2/m", "property": "orbital make-up of the electronic states", "method": {"name": "r²SCAN, with Löwdin's projections of the states", "program": "our DFT code", "known_error": "In our tests on 61 crystals, our DFT code and VASP agreed within 0.05 eV on a centre and 1 point on a share nine times in ten, but another choice of orbitals often changes a share by 10 to 60% of itself, and typically moves a centre by 0.1 eV, or by 0.3 for an early metal's d and 0.7 for a metal's p."}, "notes": ["Our DFT code projects the states on free atoms' orbitals, made orthogonal by Löwdin's method, and our own script averages over energy, so counts and shares are approximate.", "A shell's centre is the mean energy of the middle 80% of its filled states, over all its element's atoms, and its marks are the means around their 10% and 90% points. Its count includes its share of the bonds, so a formally empty shell has one too.", "Energies are from the Fermi level, and states are counted down to −12 eV, or −17 for Ga 4s, Ga 4p and Al 3p. A shell may have gaps between its marks, so its centre is a mean and needn't be a level. Weight in a distant band can pull a mark far out, and the centre too.", "Densities of states are of both spins, and are converged to about 5%, except beside narrow peaks and in dips. Those at the Fermi level are averaged over about 0.1 eV, so beside a steep edge they take in its tail.", "The rest of the states lies in shells that aren't named, such as most elements' outer s, or in no orbital, as between the atoms. Most metals' empty p shells aren't projected on, so their neighbours' counts and shares take in part of that weight."], "values": {"filled_shells": {"Ag 4d": {"electrons_per_atom": 9.7, "centre_eV": -5.93, "lower_mark_eV": -6.9, "upper_mark_eV": -4.5}, "Ga 4s": {"electrons_per_atom": 1.2, "centre_eV": -5.89, "lower_mark_eV": -10.5, "upper_mark_eV": -1.2}, "Ga 4p": {"electrons_per_atom": 2.1, "centre_eV": -4.44, "lower_mark_eV": -9.2, "upper_mark_eV": -0.8}, "Al 3p": {"electrons_per_atom": 2.0, "centre_eV": -4.68, "lower_mark_eV": -9.3, "upper_mark_eV": -1.0}}, "states_at_the_fermi_level_per_eV_per_atom": 0.38, "mean_states_per_eV_per_atom_in_ranges_from_the_fermi_level": {"−1.5 to 0 eV": 0.31, "−0.3 to 0 eV": 0.33, "0 to 0.3 eV": 0.36, "0 to 1.5 eV": 0.37}, "shares_at_the_fermi_level_percent": {"Al 3p": 31, "Ga 4p": 27, "Ga 4s": 12, "Ag 4d": 3, "the rest": 28}, "states_at_the_fermi_level_per_eV_per_atom_of_its_element": {"Ag 4d": 0.072, "Ga 4s": 0.13, "Ga 4p": 0.31, "Al 3p": 0.24}}, "structure": {"cell": {"a": 5.109, "b": 8.829, "c": 8.951, "beta": 100.93}, "sites": [["Ag", "4g", 0, 0.3337, 0], ["Ga", "2a", 0, 0, 0], ["Ga", "2d", 0, 0.5, 0.5], ["Ga", "4h", 0, 0.167, 0.5], ["Al", "4i", 0.2508, 0, 0.7471], ["Al", "8j", 0.2488, 0.3323, 0.7479]], "relaxed_in": "r²SCAN", "starting_structure": "a calculated one from the Alexandria database"}, "ground_state": {"method": "r²SCAN", "program": "our DFT code", "energy_above_hull_meV_per_atom": 77, "magnetic_order": "none"}, "notes_on_the_results": {"notes": ["Within 1.5 eV of the Fermi level the density of states, per eV and atom and averaged over about 0.1 eV, is highest (0.43) at +1.30 eV. Within 1.5 eV of the Fermi level it is lowest (0.28) at −1.20 eV."]}, "run_times": {"this_property": ["Our DFT code, r²SCAN single point with density of states (12 atoms, 256 k-points, 1,800-point k-mesh for the density of states): 38 s on 16 vCPUs (AMD EPYC)."]}}